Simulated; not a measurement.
{"formula": "MgZn2N2", "space_group": "P-3m1", "property": "point defect", "of": {"defect": "interstitial Zn"}, "method": {"name": "r²SCAN supercell at one k-point, searched from several starting structures in PBEsol, relaxed in VASP, given its energies by single points in our DFT code, corrected for its size, and set against HSE06's band edges", "program": "VASP 6.6.1 for the supercells' structures, with our DFT code for their energies, our DFT code for the band edges and the permittivity, and pydefect 0.10.1 for the correction", "known_error": "This sort of defect wasn't checked systematically, but donors' levels deeper than 0.1 eV were 0.4 eV from measured ones on average, and anion vacancies' 0.6 eV; formation energies were 0.5 eV off for Schottky and Frenkel pairs, nearly all in halides, and a like calculation of neutral oxygen vacancies was 0.8 eV off. All those tests but the oxygen vacancies' had VASP's energies for the supercells, and not our DFT code's. The cells weren't relaxed again in our DFT code, which would usually change the energies only slightly."}, "notes": ["Charges from +2 to 0 were calculated, in a supercell of 90 atoms whose images lie 9.9 Å apart. There, at one mean-value k-point, away from Γ, VASP relaxed seven defect structures with PBEsol, and then, with r²SCAN, the best at each charge that the defect held. A relaxation stops, often at its first step in the second functional, once it is predicted to gain under 4 meV more in the first or 8 meV in the second, and that gain is counted. One that runs out of steps may have up to 50 meV left. The size correction (after Kumagai and Oba) uses a static permittivity of 18 to 59 by axis.", "Only its likeliest places were calculated, so a lower one may have been missed. Only the nearest neighbours are listed, so longer bonds may be left out."], "caution": "Some of these results are doubtful; see the notes after them.", "structure": {"cell": {"a": 3.309, "c": 5.73}, "sites": [["Mg", "1a", 0, 0, 0], ["Zn", "2d", "1/3", "2/3", 0.3476], ["N", "2d", "1/3", "2/3", 0.7665]], "relaxed_in": "r²SCAN", "starting_structure": "a calculated one from the Alexandria database"}, "values": {"host_band_gap_eV": 1.45, "stable_charges": [2, 1, 0], "further_charges_may_be_stable": true, "transition_levels": [{"charges": "+2/+1", "above_valence_band_eV": 1.44, "below_conduction_band_eV": 0.01, "kind": "shallow donor"}, {"charges": "+1/0", "above_valence_band_eV": 1.45, "below_conduction_band_eV": 0.0, "kind": "shallow donor"}], "formation_energy_with_fermi_level_at_valence_band_top_eV": {"+2": 0.82, "+1": 2.26, "0": 3.71}, "formation_energy_with_fermi_level_in_mid_gap_eV": 2.27, "growth_for_these_energies": {"chemical_potentials_from_elements_at_0_K_eV": {"Zn": 0.0}, "in_equilibrium_with": ["the phases into which the crystal would decompose, in its place", "elemental Zn", "solid Zn₃N₂ from the Materials Project"]}}, "ground_state": {"method": "r²SCAN", "program": "our DFT code", "energy_above_hull_meV_per_atom": 30, "magnetic_order": "none"}, "notes_on_the_results": {"notes": ["Aligned by the mean electrostatic potential, HSE06's valence-band top lies 0.64 eV below r²SCAN's, and its conduction-band bottom 0.10 eV above r²SCAN's, whose gap is 0.71 eV with the supercell's settings. Unless it is said below, a deep level stays put while those edges move, so its depth changes by that edge's shift.", "The formation energies and levels are from single points in our DFT code with r²SCAN, at the same k-point, on the structures that VASP relaxed: the perfect cell's and the defect's at charges of +2 and 0. The elements' energies are our DFT code's too, as the chemical potentials are. The structures, the spins, the orbitals that decide which states count and the band masses are VASP's. So are r²SCAN's own gap and band edges above.", "The level (+2/+1) is shallow: no deeper state of its electron was found by a search that began in PBEsol, and a hydrogen-like model with a calculated band mass of 0.13 free-electron masses binds it by under 0.01 eV. The level (+1/0) is shallow: no deeper state of its electron was found by a search that began in PBEsol, and a hydrogen-like model with a calculated band mass of 0.13 free-electron masses binds it by under 0.01 eV.", "At a charge of +2, it has 4 N at 1.95 to 2.12 Å and 1 Zn at 2.26 Å, and one Zn atom has moved 0.9 Å away from it.", "By these energies the crystal can't form from N₂ at 1000 K and 1 bar (−1.03 eV for N), so, of the growths that its competing phases allow, the one that needs the least of that gas is taken, whether or not it is the best. These energies put the crystal 30 meV per atom above its competing phases of other formulas, so it is taken as level with them, which narrows the chemical potentials' range or fixes them.", "No run was made at a negative charge, since the search stops where PBEsol shows no level of the defect's own for more electrons, so such a state isn't ruled out.", "The remaining notes are on the crystal's structure and ground state.", "At its size, the gap in r²SCAN is typically 20 to 40% too narrow, by our tests, and can be under half the real one."]}, "run_times": {"this_property": ["Our DFT code, r²SCAN single point (5 atoms, 196 k-points): 4 s on 4 vCPUs (AMD EPYC).", "Our DFT code, HSE06 single point (5 atoms, 320 k-points): 12 s on 16 vCPUs (AMD EPYC).", "Our DFT code, r²SCAN single point with band energies (5 atoms, 375 k-points, bands at 4 k-points): 5 s on 4 vCPUs (AMD EPYC).", "Our DFT code, r²SCAN DFPT Γ-point phonons, permittivity and Born charges with their ground state (5 atoms, 847 k-points, further k-points of its own for the field's response): 34 s on 4 vCPUs (Intel Xeon 6975P-C).", "pydefect, finite-size charge corrections, 6 runs: 2 to 3 s each on 4 vCPUs (AMD EPYC), summing to 14 s.", "Our DFT code, r²SCAN single point, 3 runs (1 k-point): from 33 s (91 atoms, charged cell) to 49 s (90 atoms) on 4 vCPUs (Intel Xeon), summing to 1.9 min.", "Its runs, timed or not, include those on the perfect crystal, and any on an element, but not those behind its hull of competing phases."]}}